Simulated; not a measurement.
{"formula": "Hf3SiO8", "space_group": "I-42m", "property": "point defect", "of": {"defect": "O vacancy", "site": ["O", "8i", 0.2026, 0.2026, 0.4162]}, "method": {"name": "DD-RSH-CAM supercell at one k-point, with the atoms held where r²SCAN left them after a search in PBEsol, and corrected for its size", "program": "VASP 6.6.1, with our DFT code for the band gap and the permittivities, and pydefect 0.10.1 for the correction", "known_error": "Seven anion vacancies' levels were 0.2 eV from measured ones on average."}, "notes": ["The remaining notes are on the crystal's structure and ground state.", "The gap in r²SCAN is typically 20 to 30% too narrow, by our tests."], "caution": "Some of these results are doubtful; see the notes after them.", "structure": {"cell": {"a": 4.934, "c": 10.405}, "sites": [["Hf", "2a", 0, 0, 0], ["Hf", "4d", 0, 0.5, 0.25], ["Si", "2b", 0, 0, 0.5], ["O", "8i", 0.19, 0.19, 0.1614], ["O", "8i", 0.2026, 0.2026, 0.4162]], "relaxed_in": "r²SCAN", "starting_structure": "an ordered model of a disordered alloy, made by putting other elements into a structure from the Materials Project or the Crystallography Open Database and relaxing it with the learned potential PET-OMat"}, "values": {"host_band_gap_eV": 7.52, "stable_charges": [2, 0, -1, -2], "transition_levels": [{"charges": "+2/0", "above_valence_band_eV": 4.89, "below_conduction_band_eV": 2.63}, {"charges": "0/-1", "above_valence_band_eV": 6.35, "below_conduction_band_eV": 1.16}, {"charges": "-1/-2", "above_valence_band_eV": 6.74, "below_conduction_band_eV": 0.78}]}, "ground_state": {"method": "r²SCAN", "program": "our DFT code", "energy_above_hull_meV_per_atom": 58, "magnetic_order": "none"}, "notes_on_the_results": {"notes": ["Charges from +2 to −2 were calculated, in a supercell of 96 atoms whose images lie 9.9 Å apart. There, at one mean-value k-point, away from Γ, VASP relaxed ten defect structures with PBEsol, and then, with r²SCAN, the best at each charge that the defect held. A relaxation stops, often at its first step in the second functional, once it is predicted to gain under 4 meV more in the first or 8 meV in the second, and that gain is counted. One that runs out of steps may have up to 50 meV left. The size correction (after Kumagai and Oba) uses a static permittivity of 15 to 22 by axis. Of two sites it is on the one that is lowest at a charge of +2, by 0.64 eV in PBEsol. Its other charges were started only there, and on another site its levels may differ.", "VASP then ran DD-RSH-CAM on five of the defect's structures and on the perfect cell, with the atoms held. Those are the states that were stable in r²SCAN or might become so, and the hybrid hasn't tested any other charge. The valence-band top is the perfect cell's highest level, moved by r²SCAN's step from its k-point to the true top, and the gap of 7.5 eV is DD-RSH-CAM's by our DFT code. These values leave out spin–orbit coupling, which hardly changes the ground state's gap. DD-RSH-CAM's share of exact exchange falls from 100% at short range to 23% at long range, which is the inverse of the crystal's electronic permittivity, and is half way between at 0.3 Å. Where a band edge is made of d levels whose shell isn't full, DD-RSH-CAM's gap can be far too wide: by 1 to 3 eV in the monoxides from MnO to NiO (Liu et al., 2020, J. Phys.: Condens. Matter 32, 015502). In our tests it is 0.7 eV too wide in TiO₂, whose shell is empty, and in LiCoO₂, whose cobalt has no moment, it is 6.5 eV where HSE06 gives 4.2.", "As the Fermi level rises through the gap, the defect's charge goes from +2 to 0, then −1, then −2. (+2/0) lies 4.89 eV above the valence-band top and 2.63 eV below the conduction-band bottom. It takes more than one electron at once (negative U), and there the charge +1 lies 0.76 eV higher. (0/−1) lies 6.35 eV above the valence-band top and 1.16 eV below the conduction-band bottom. (−1/−2) lies 6.74 eV above the valence-band top and 0.78 eV below the conduction-band bottom.", "Counting from the valence-band top, the study from r²SCAN's energies, in HSE06's gap of 6.3 eV, has (+2/0) at 3.94 eV; (0/−1) at 5.53 eV; (−1/−2) at 5.81 eV. That puts (+2/0) 2.38 eV, (0/−1) 0.79 eV and (−1/−2) 0.51 eV below HSE06's conduction-band bottom.", "At a charge of +2, its nearest Si (at first 1.66 Å away) moves about 0.85 Å outwards. At a charge of 0, its nearest Si (at first 1.66 Å away) moves about 0.15 Å inwards. At a charge of −1, with one unpaired electron and 61% of the atoms' spin on one Hf, its nearest Si (at first 1.66 Å away) moves about 0.15 Å inwards. At a charge of −2, its nearest Si (at first 1.66 Å away) moves about 0.2 Å inwards.", "In the study in r²SCAN, the last electron at a charge of −2 is bound hardly more deeply, if at all, than one that traps itself in the perfect crystal, which gains 0.60 eV with its self-interaction avoided. So it may belong or pass to the host, and that charge may not be stable."]}, "run_times": {"this_property": ["Our DFT code, r²SCAN DFPT permittivity and Born charges with their ground state (12 atoms, 75 k-points, further k-points of its own for the field's response): 8 s on 4 vCPUs (AMD EPYC).", "Our DFT code, RPA@r²SCAN dielectric matrix at one q-point with its ground state (12 atoms, 9 k-points, 1,137 empty bands, 150 eV screening cutoff): 31 s on 16 vCPUs (AMD EPYC).", "Our DFT code, DD-RSH-CAM single point (12 atoms, 75 k-points): 32 s on 16 vCPUs (AMD EPYC).", "Our DFT code, DD-RSH-CAM's screened stand-in single point with band energies (12 atoms, 75 k-points, bands at 5 k-points): 54 s on 16 vCPUs (AMD EPYC).", "Our DFT code, HSE06 single point with band energies (12 atoms, 75 k-points, bands at 5 k-points): 48 s on 16 vCPUs (AMD EPYC).", "Our DFT code, r²SCAN single point with band energies (12 atoms, 147 k-points, bands at 4 k-points): 10 s on 4 vCPUs (AMD EPYC).", "Our DFT code, r²SCAN DFPT Γ-point phonons, permittivity and Born charges with their ground state (12 atoms, 75 k-points, further k-points of its own for the field's response): 17 s on 16 vCPUs (AMD EPYC).", "pydefect, finite-size charge corrections, 17 runs: 2 to 3 s each on 4 vCPUs, summing to 35 s.", "Its runs, timed or not, include those on the perfect crystal, and the semilocal search for the defect's structures."]}}